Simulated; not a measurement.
{"formula": "Ag4OF3", "space_group": "C2/m", "property": "orbital make-up of the electronic states", "method": {"name": "r²SCAN, with Löwdin's projections of the states", "program": "our DFT code", "known_error": "In our tests on 61 crystals, our DFT code and VASP agreed within 0.05 eV on a centre and 1 point on a share nine times in ten, but another choice of orbitals often changes a share by 10 to 60% of itself, and typically moves a centre by 0.1 eV, or by 0.3 for an early metal's d and 0.7 for a metal's p."}, "notes": ["Our DFT code projects the states on free atoms' orbitals, made orthogonal by Löwdin's method, and our own script averages over energy, so counts and shares are approximate.", "A shell's centre is the mean energy of the middle 80% of its filled states, over all its element's atoms, and its marks are the means around their 10% and 90% points. Its count includes its share of the bonds, so a formally empty shell has one too.", "What a shell has below the lowest energy that is counted, as in the 2s bands of N, O and F, is left out, so its count can be short.", "Energies are from the Fermi level, and states are counted down to −12 eV. A shell may have gaps between its marks, so its centre is a mean and needn't be a level. Weight in a distant band can pull a mark far out, and the centre too.", "Densities of states are of both spins, and are converged to about 5%, except beside narrow peaks and in dips. Those at the Fermi level are averaged over about 0.1 eV, so beside a steep edge they take in its tail.", "The rest of the states lies in shells that aren't named, such as most elements' outer s, or in no orbital, as between the atoms. Most metals' empty p shells aren't projected on, so their neighbours' counts and shares take in part of that weight.", "The remaining notes are on the crystal's structure and ground state.", "Without a U, r²SCAN can turn an insulating oxide or halide with moments into a metal.", "r²SCAN can give a metal moments that are too large, or that the real one lacks, and can choose the wrong order."], "caution": "The crystal's structure or ground state is in some doubt; see the notes after the results.", "structure": {"cell": {"a": 11.085, "b": 4.766, "c": 9.848, "beta": 120.79}, "sites": [["Ag", "2a", 0, 0, 0], ["Ag", "2c", 0, 0, 0.5], ["Ag", "4i", 0.2295, 0, 0.3926], ["Ag", "4i", 0.2444, 0, 0.8961], ["Ag", "4i", 0.4959, 0, 0.2476], ["O", "4i", 0.0101, 0, 0.7899], ["F", "2b", 0, 0.5, 0], ["F", "2d", 0, 0.5, 0.5], ["F", "4i", 0.246, 0, 0.1582], ["F", "4i", 0.2461, 0, 0.6495]], "relaxed_in": "r²SCAN", "starting_structure": "a calculated one from the Alexandria database"}, "values": {"filled_shells": {"Ag 4d": {"electrons_per_atom": 9.8, "centre_eV": -2.3, "lower_mark_eV": -4.6, "upper_mark_eV": -1.1}, "O 2p": {"electrons_per_atom": 5.0, "centre_eV": -3.06, "lower_mark_eV": -5.2, "upper_mark_eV": -0.4}, "F 2p": {"electrons_per_atom": 5.7, "centre_eV": -4.53, "lower_mark_eV": -5.7, "upper_mark_eV": -1.5}}, "states_at_the_fermi_level_per_eV_per_atom": 0.33, "mean_states_per_eV_per_atom_in_ranges_from_the_fermi_level": {"−1.5 to 0 eV": 0.86, "−0.3 to 0 eV": 0.5, "0 to 0.3 eV": 0.28, "0 to 1.5 eV": 0.11}, "shares_at_the_fermi_level_percent": {"Ag 4d": 49, "O 2p": 34, "F 2p": 10, "the rest": 6}, "states_at_the_fermi_level_per_eV_per_atom_of_its_element": {"Ag 4d": 0.33, "O 2p": 0.9, "F 2p": 0.093}}, "ground_state": {"method": "r²SCAN", "program": "our DFT code", "energy_above_hull_meV_per_atom": 73, "magnetic_order": "antiferromagnetic"}, "notes_on_the_results": {"notes": ["Within 1.5 eV of the Fermi level the density of states, per eV and atom and averaged over about 0.1 eV, is highest (1.71) at the lower end of that range. Within 1.5 eV of the Fermi level it is lowest (0.038) at +1.00 eV.", "The remaining notes are on the crystal's structure and ground state.", "The crystal's relaxation began in space group I4/mmm with 8 atoms in the primitive cell, and didn't keep that symmetry.", "Against the structure on which the magnetic orders were first compared, the lowest one's relaxation strains the crystal by up to 4.7% and shifts atoms by up to 0.35 Å."]}, "run_times": {"this_property": ["Our DFT code, r²SCAN single point with density of states (32 atoms, 192 k-points, 900-point k-mesh for the density of states, spin-polarised): 7.2 min on 16 vCPUs (AMD EPYC)."]}}